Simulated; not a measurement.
{"formula": "Cu2FeGeTe4", "space_group": "I-42m", "property": "Bader charges", "method": {"name": "r²SCAN+rVV10, with Bader's analysis of the density", "program": "our DFT code", "known_error": "In our tests on over 100 crystals, our DFT code's and VASP's mean charges of an element differed by 0.01 e in the median, and by about 0.3 e at most, in perchlorates, where our DFT code's match a calculation with all the electrons."}, "notes": ["A Bader charge is not an oxidation state: in a salt it's usually smaller, and in an alloy it also counts how the atoms share the space.", "Our own script averages the atoms' charges, and gives any maximum of the density on a bond between two like atoms of a non-metal or metalloid to those atoms.", "The values leave out spin–orbit coupling.", "The remaining notes are on the crystal's structure and ground state.", "r²SCAN+rVV10 can choose the wrong magnetic order, or give one to a crystal that really has none."], "caution": "The crystal's structure or ground state is in some doubt; see the notes after the results.", "values": {"mean_charges_e": {"Cu": 0.2, "Fe": 0.69, "Ge": 0.4, "Te": -0.37}, "mean_basin_volumes_Å3": {"Cu": 16.6, "Fe": 16.4, "Ge": 21.3, "Te": 35.4}}, "structure": {"cell": {"a": 6.002, "c": 11.783}, "sites": [["Cu", "4d", 0, 0.5, 0.25], ["Fe", "2a", 0, 0, 0], ["Ge", "2b", 0, 0, 0.5], ["Te", "8i", 0.2468, 0.2468, 0.1311]], "relaxed_in": "r²SCAN+rVV10", "starting_structure": "a calculated one from the Alexandria database"}, "ground_state": {"method": "r²SCAN+rVV10", "program": "our DFT code", "energy_above_hull_meV_per_atom": 39, "magnetic_order": "antiferromagnetic"}, "notes_on_the_results": {"notes": ["The remaining notes are on the crystal's structure and ground state.", "Calculated moments can open a gap as narrow as this crystal's in one that is really a metal, as r²SCAN's do in TaSe₂, though a real gap may also be wider."]}, "run_times": {"this_property": ["Our DFT code, r²SCAN+rVV10 single point with Bader charges (16 atoms, 256 k-points, spin-polarised): 2.3 min on 16 vCPUs (AMD EPYC)."]}}